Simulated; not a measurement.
{"formula": "Sr(OH)I", "space_group": "Pnma", "property": "spin–orbit splittings at the band edges", "method": {"name": "r²SCAN with spin–orbit coupling", "program": "dft", "known_error": "In our tests on 11 semiconductors with no atom heavier than tellurium, r²SCAN's split-off energies were typically 5% under the measured ones (in Carrier and Wei, arXiv:cond-mat/0403409), while its gaps are usually too narrow, and its spin splittings have had only one test against measurement (Sakano et al., arXiv:1205.3005)."}, "notes": ["The bands, and so the gap, were made self-consistent with spin–orbit coupling, with no atom moved.", "The crystal has an inversion, which with time reversal keeps every level twofold, so no band's spins are split.", "The remaining notes are on the crystal's structure and ground state.", "The gap in r²SCAN is typically 20 to 30% too narrow, by our tests.", "With spin–orbit coupling a gap in r²SCAN is usually too narrow, so it needn't be nearer the real one than the gap without."], "structure": {"cell": {"a": 7.754, "b": 4.26, "c": 10.823}, "sites": [["Sr", "4c", 0.1779, 0.25, 0.0792], ["O", "4c", 0.3678, 0.25, 0.4692], ["H", "4c", 0.2834, 0.25, 0.4037], ["I", "4c", 0.4736, 0.25, 0.8203]], "relaxed_in": "r²SCAN", "starting_structure": "a calculated one from the Materials Project"}, "values": {"r²SCAN_gap_without_the_coupling_eV": 4.54, "r²SCAN_gap_with_the_coupling_eV": 4.36, "valence_top_at": "Γ", "conduction_bottom_at": "Γ", "valence_spin_splitting_meV": 0, "valence_spin_splitting_coefficient_α_eV_Å": 0, "conduction_spin_splitting_meV": 0, "conduction_spin_splitting_coefficient_α_eV_Å": 0}, "ground_state": {"method": "r²SCAN", "program": "dft", "energy_above_hull_meV_per_atom": 0, "magnetic_order": "none"}, "notes_on_the_results": {"notes": ["Without the coupling, neither edge is a threefold level that lies clear of the other bands, so no split-off energy is given."]}, "run_times": {"this_property": ["r²SCAN+SOC single point with band energies (16 atoms, 36 k-points, with a search for the band edges over many further k-points): 12 s on 16 vCPUs (AMD EPYC)."]}}